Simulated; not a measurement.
{"material": "amorphous Ga₅₀Si₃₀W₂₀ oxide", "nominal_atomic_percent": {"Ga": 16.95, "O": 66.1, "Si": 10.17, "W": 6.78}, "how_its_cells_were_made": "The learned potential PET-MAD-S 1.6 cooled 6 melts of about 100 atoms (starting temperature 3500 to 4100 K) at 77 to 91 K/ps, with its pressure corrected to DFT's, to 45% of their starting temperature, and then to 300 K in a few ps. VASP, in r²SCAN+rVV10 without spin, then relaxed each glass's atoms and volume at 0 K. Springs kept the hot anions from pairing. So fast a quench leaves more disorder than a real glass has, and the composition may really crystallise or unmix.", "cell": "Number 3 of 6. One cell's values scatter about the glass's.", "atoms_in_the_cell": {"Ga": 16, "O": 65, "Si": 10, "W": 7}, "structure": {"method": "A learned potential's quench, last relaxed in r²SCAN+rVV10 by our DFT code.", "cubic_cell_side_angstrom": 11.433, "positions_angstrom": {"Ga": [[10.7, 7.2, 5.97], [2.25, 11.15, 9.93], [4.62, 4.23, 2.46], [2.86, 10.62, 1.74], [5.89, 3.28, 10.77], [0.47, 2.16, 9.01], [3.49, 8.4, 10.56], [9.87, 4.69, 4.85], [10.67, 7.03, 2.63], [4.08, 6.42, 5.09], [0.13, 2.14, 5.83], [8.89, 9.71, 3.22], [4.9, 1.23, 8.66], [4.81, 9.95, 8.34], [11.23, 10.41, 2.0], [7.55, 10.3, 8.51]], "O": [[6.98, 6.23, 9.35], [3.59, 7.15, 6.73], [9.15, 10.2, 9.39], [3.18, 3.39, 3.17], [8.67, 0.31, 0.15], [0.04, 3.82, 8.53], [6.7, 5.23, 6.94], [1.9, 1.63, 10.09], [5.24, 1.43, 6.96], [2.91, 10.06, 11.29], [5.02, 9.83, 6.51], [6.09, 11.25, 9.04], [1.37, 10.71, 2.69], [4.96, 1.17, 4.39], [11.19, 1.73, 1.58], [6.46, 3.1, 5.43], [5.16, 7.73, 10.79], [10.41, 6.46, 4.3], [9.67, 11.25, 2.63], [4.45, 2.23, 10.11], [10.05, 3.08, 6.4], [10.63, 10.74, 6.83], [10.48, 3.56, 3.54], [4.39, 10.61, 2.67], [7.71, 7.98, 11.06], [8.13, 5.0, 4.71], [6.56, 10.54, 4.0], [2.63, 5.46, 4.69], [1.79, 3.71, 0.39], [1.04, 7.72, 5.83], [6.45, 8.77, 8.77], [2.95, 1.15, 1.14], [1.24, 7.35, 8.48], [8.03, 10.35, 6.79], [10.37, 1.5, 9.75], [2.47, 7.0, 11.2], [8.41, 2.14, 2.69], [7.23, 2.74, 0.36], [6.51, 6.11, 1.41], [3.56, 11.37, 8.68], [5.5, 5.43, 4.59], [6.22, 0.96, 2.05], [9.8, 8.26, 7.1], [8.84, 4.53, 8.39], [2.75, 8.46, 2.06], [7.0, 8.04, 5.54], [9.29, 6.3, 1.58], [6.24, 3.56, 2.69], [0.82, 6.32, 2.05], [3.43, 8.79, 8.78], [3.88, 5.91, 2.11], [7.58, 8.52, 2.58], [10.94, 1.08, 4.49], [0.82, 1.2, 7.34], [4.46, 3.67, 0.57], [6.41, 3.73, 9.12], [10.33, 8.77, 2.24], [3.83, 3.23, 5.69], [11.22, 10.57, 0.15], [0.62, 10.8, 9.14], [10.54, 5.46, 6.57], [1.78, 9.99, 6.97], [4.55, 8.11, 4.32], [9.54, 9.37, 4.83], [1.28, 3.3, 5.16]], "Si": [[2.7, 3.83, 4.66], [9.45, 9.68, 6.4], [5.48, 0.18, 3.24], [5.11, 2.24, 5.61], [6.51, 7.64, 9.94], [6.72, 4.7, 5.38], [7.0, 2.39, 1.92], [7.25, 4.92, 8.42], [0.61, 10.97, 7.52], [10.21, 4.22, 7.59]], "W": [[7.78, 7.23, 1.32], [10.2, 1.84, 2.98], [5.81, 9.14, 5.06], [2.47, 6.83, 1.55], [2.12, 8.1, 7.23], [2.98, 2.53, 0.06], [9.95, 11.35, 10.55]]}}, "density": {"method": "The volume that VASP's r²SCAN+rVV10 gave after the learned potential's quench.", "known_error": "It was 4% from the measured density (root mean square) in 45 oxide glasses and dense films.", "g_per_cm3": 4.14}, "thermal_conductivity": {"method": "Calculated by the harmonic theory of Allen and Feldman, in r²SCAN+rVV10 without spin, by our plane-wave PAW DFT code. That relaxed the cell's atoms again at its volume, to 0.003 eV/Å, and found its force constants by perturbation theory, at 500 eV and Γ. They were interpolated to 4×4×4 wavevectors, with the long-ranged forces of the Born charges. A mode's diffusivity sums its couplings to the others by the heat flux, and we gave that sum's delta function a Gaussian's standard deviation of 1.2 meV, which is four spacings of the lower half of the modes. The modes have Bose–Einstein statistics, and the structure is frozen at every temperature. Anharmonicity, the long free paths of sound waves, any electrons' heat and a film's interfaces are left out.", "known_error": "It usually reads low, and it failed its check on films. For about 55 bulk oxide glasses at room temperature, it gave a median 0.8 of the measured value, and 0.65 to 1.1 for eight in ten. About a quarter of those were measured as diffusivities, which we multiplied by our own heat capacities. For 19 oxide and nitride films the median was 0.8 too, but that range was 0.5 to 1.6, and it predicted the changes between one laboratory's films no better than assuming none. In–Zn and In–Ga–Zn oxides read 0.45 to 0.75, and no oxide of Hf or Zr could be checked. Other temperatures are nearly unchecked, and the cold values can be much lower still, as Si₃N₄'s was at 100 K.", "cautions": ["Some of these results are doubtful; see the notes after them."], "at_300_k_w_per_m_k": 0.54, "along_x_y_and_z_at_300_k_w_per_m_k": [0.565, 0.507, 0.549], "by_temperature_w_per_m_k": {"100 K": 0.338, "150 K": 0.425, "200 K": 0.478, "250 K": 0.514, "300 K": 0.54, "400 K": 0.576, "500 K": 0.599, "600 K": 0.613}, "notes_on_the_results": {"cautions": ["In this cell, some interpolated modes away from Γ are imaginary, and are left out."]}}, "dielectric_response": {"method": "Perturbation theory in r²SCAN+rVV10 by our DFT code, on a shifted 2×2×2 mesh, with the ions' part from the harmonic modes at Γ. One soft mode can dominate that part in a cell.", "known_error": "These weren't themselves checked against measurements. In 356 oxide cells both constants were a median 2% above those of a method in VASP, whose static constant erred by about 25% against measured oxides. That one was 1.6 to 1.8 times too high for five of nine films with much La or Zr, and only 0.4 to 0.6 of the four highest measured constants, those of Nb₂O₅, SrTa₂O₆, LaLuO₃ and a bismuth borate.", "electronic_dielectric_constant": 2.76, "static_dielectric_constant": 7.33, "mean_born_charges_e": {"Ga": 2.93, "O": -1.69, "Si": 3.4, "W": 4.18}}, "run_times": ["r²SCAN+rVV10 relaxation, perturbation theory with a field and Allen–Feldman sums in our DFT code (98 atoms): 513 s on 16 vCPUs (AMD EPYC)."]}